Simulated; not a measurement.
{"formula": "AgAlTeSe", "space_group": "I2_12_12_1", "property": "Bader charges", "method": {"name": "r²SCAN+rVV10, with Bader's analysis of the density", "program": "our DFT code", "known_error": "In our tests on over 100 crystals, our DFT code's and VASP's mean charges of an element differed by 0.01 e in the median, and by about 0.3 e at most, in perchlorates, where our DFT code's match a calculation with all the electrons."}, "notes": ["A Bader charge is not an oxidation state: in a salt it's usually smaller, and in an alloy it also counts how the atoms share the space.", "Our own script averages the atoms' charges, and gives any maximum of the density on a bond between two like atoms of a non-metal or metalloid to those atoms.", "The values leave out spin–orbit coupling.", "The remaining notes are on the crystal's structure and ground state.", "r²SCAN+rVV10 puts Cu's and Ag's filled d levels too high, so such a compound's gap is typically 0.6 to 1.1 eV too narrow, and can close.", "With spin–orbit coupling a gap in r²SCAN+rVV10 is usually too narrow, so it needn't be nearer the real one than the gap without."], "structure": {"cell": {"a": 6.078, "b": 6.281, "c": 11.382}, "sites": [["Ag", "4c", 0, 0.25, 0.1107], ["Al", "4c", 0, 0.25, 0.6164], ["Te", "4a", 0.7328, 0, 0.25], ["Se", "4b", 0.25, 0.9593, 0]], "relaxed_in": "r²SCAN+rVV10", "starting_structure": "a calculated one, made by putting other elements into a structure from the Materials Project or the Crystallography Open Database and relaxing it with the learned potential PET-OMat"}, "values": {"mean_charges_e": {"Ag": 0.25, "Al": 2.12, "Te": -1.08, "Se": -1.29}, "mean_basin_volumes_Å3": {"Ag": 23.9, "Al": 7.2, "Te": 42.5, "Se": 35.0}}, "ground_state": {"method": "r²SCAN+rVV10", "program": "our DFT code", "energy_above_hull_meV_per_atom": 27, "magnetic_order": "none"}, "run_times": {"this_property": ["Our DFT code, r²SCAN+rVV10 single point with Bader charges (8 atoms, 180 k-points): 33 s on 4 vCPUs (AMD EPYC)."]}}